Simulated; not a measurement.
{"stack_from_the_bottom_up": "Al-terminated CuAl2(110) | 1 atomic plane of TiN(001) | Al-terminated CuAl2(110)", "subject": "The electrical resistance and the adhesion of a thin crystalline layer between two conductors, as at the floor of a via in a chip's wiring.", "series": ["Conductors on both sides of 1 atomic plane of TiN(001) (what changes is the conductor, and with it the match of the lattices)", "Films of TiN(001) between two crystals of Al-terminated CuAl2(110) (what changes is the film's thickness)"], "method": {"structure": "Plane-wave PAW r²SCAN in our DFT code, at 0 K, with a smooth cutoff centred on 510 eV and no spin–orbit coupling. The slab has 190 atoms and 104 Å², with vacuum beyond it and a dipole correction. Its crystals share one plane lattice, at which each bulk was relaxed along the normal. Each lead's outer planes keep that bulk's spacing, and the upper ones move as one block. The rest was relaxed with 8 k-points in the plane and 0.2 eV of Gaussian smearing, without spin.", "search": "The learned potentials PET-MAD-XS and PET-MAD proposed forms, in 360 relaxations and short anneals. Those varied each crystal's translation and twin, and the number of each lead's atoms at its face (by whole formula units), which come from or go to its bulk. 2 of 2 independent searches ended within 0.01 J/m² of PET-MAD's lowest. r²SCAN relaxed 7 forms, and a further search followed. It held a compound lead's face at a fixed, higher count of atoms, in 8 separate runs on the same potentials, with 765 relaxations and anneals in all. Added atoms could reach further out by their own volume, but forms whose first layers mixed were set aside. One more start came from our earlier trials on this stack, with other seeds or settings. Searches like the first, with that room, went on from its lowest forms for 450 more. r²SCAN relaxed 26 new forms, and the lowest of all that kept both leads' crystals whole is given. The faces, their terminations and orientation, and the repeat were chosen, and not searched. The interfaces were kept sharp, so mixing and reaction weren't tried.", "resistance": "Landauer transmission at zero bias between two semi-infinite perfect crystals, from plane-wave PAW DFT in our DFT code, in r²SCAN, PBEsol and LAK (the meta-GGA of Lebeda, Aschebrock and Kümmel), all on one structure. The junction's potential comes from a slab of 340 atoms, with about 15 Å or more of each crystal, k-points that span 38 Å or more, a Gaussian smearing of 0.1 eV and no search for lower electronic states. Each crystal's potential comes from a bulk run of its own. The plane waves fade out smoothly around 510 eV in r²SCAN, 480 eV in PBEsol and 570 eV in LAK. The conductance per area, G, is averaged over the electrons' energies at 300 K, with the atoms at rest, and is summed over 50 inequivalent k-points in r²SCAN, on a fixed mesh of 12×8. With G₁ and G₂ the perfect crystals' ballistic conductances, the specific resistance is 1/G − (1/G₁ + 1/G₂)/2, a formula that takes the arriving electrons' directions to be randomised. 1 fΩ m² is 10⁻¹⁵ Ω m².", "adhesion": "The work of adhesion parts two materials. A bare lead is left with a perfect, pure face, for which any atoms come from or go to its bulk, and a film stays on its other side. The stack has the same layers from both ends, so only its upper side was parted. Each half keeps the stack's plane lattice, and was shaken and relaxed by r²SCAN, with no search for reconstructions. The energies are single points with 18 k-points and 0.15 eV of smearing, extrapolated to none, each with a search for lower electronic states, which tries other magnetic orders in r²SCAN only. PBEsol and RPBE use r²SCAN's structures, scaled evenly to their own mean volume of the two leads."}, "checks_and_errors": {"resistance": "This method missed its lab check. On sharp joins of 27 pairs of elemental metals, the main method differed from the resistances measured in cold, mostly sputtered multilayers by a factor of 1.8 on average, with 16 too high, and several off by over threefold. A magnet counted by a quarter of the sum of its two spins' resistances. Without the 4 pairs that mix most in those samples the mean factor was 1.6. Where two pairs' measurements differ by over 75%, it ordered them rightly 83% of the time. Through a layer of h-BN it was many orders of magnitude under the one measurement, whose transferred sheet may not have been in clean contact. We found no usable measurement for a conducting liner, a residue or a compound's join. As a second code, SIESTA with TBtrans repeated 88 of our smaller junctions in PBEsol, on the same structures and by the same formula. Of those, 53 had a liner or residue, and 81 were drawn at random. It gave no result on 2 more. It hadn't finished 2 more. Our DFT code's whole resistance differed from SIESTA's by a median 1.9%, and by at most 17%.", "adhesion": "Works of adhesion missed our lab check, on 12 similar pairs, nearly all with Cu. Clean cells at 0 K differed from the measurements, most of which were made hot, by 99% of their size on average (10 too high).", "our_tests_of_these_stacks": "In 12 stacks, longer leads with refined k-points moved the resistance by under 4%, but by 9% through graphene. In eight, denser k-points moved the work by under 1%. Relaxing 4 Å more of each lead moved the work by up to 3%, and the resistance by up to 4% in six joins and by 5, 9 and 21% through three crystalline films. In 11 such stacks drawn at random, a search of twice the effort from another seed found a form over 0.01 J/m² lower once, by 0.08 J/m². The match matters more: Mo(001) | TiN(001) | Mo(001) had about three times the resistance and twice the adhesion with Mo[100] along TiN[110], atom for atom, as with their cube axes aligned, at 8:9 cells. ", "limits": "The film has no vacancies or grain boundaries, and its atoms are at rest, so it lacks a real film's own resistivity, and its resistance needn't rise with its thickness. A real liner is often amorphous, off its formula or oxidised. A small repeat has no widely spaced misfit dislocations, and fixes the crystals' orientation and strain."}, "layers_in_r²SCAN": {"lower CuAl2": {"crystal": "θ phase", "surface_cells": 5, "principal_strains_in_the_plane_percent": [1.5, 0.3], "strain_along_the_normal_percent": -0.8}, "TiN": {"crystal": "rock salt", "surface_cells": 12, "principal_strains_in_the_plane_percent": [-0.7, -2.8], "height_from_its_lowest_atom_to_its_highest_A": 0.87, "mean_and_largest_distance_of_an_atom_from_its_crystal's_site_A": [0.25, 0.44], "least_angle_between_its_closest_rows_of_metal_atoms_and_those_of_the_crystal_below_deg": 16}, "upper CuAl2": {"crystal": "θ phase", "surface_cells": 5, "principal_strains_in_the_plane_percent": [1.5, 0.3], "strain_along_the_normal_percent": -0.8, "least_angle_between_its_closest_rows_of_metal_atoms_and_those_of_the_crystal_below_deg": 16}, "atoms_added_to_the_lower_and_the_upper_lead's_perfect_face": [3, 3]}, "resistance": {"by_method": {"r²SCAN": {"specific_resistance_fOhm_m2": 1.94, "conductance_per_fOhm_m2": 0.3265, "perfect_crystal's_ballistic_conductance_per_fOhm_m2": 0.893, "percent_of_channels_reflected": 63.4, "change_in_the_resistance_on_every_other_k_point_percent": 0.5}, "PBEsol": {"specific_resistance_fOhm_m2": 1.79, "conductance_per_fOhm_m2": 0.3479, "perfect_crystal's_ballistic_conductance_per_fOhm_m2": 0.923, "percent_of_channels_reflected": 62.3, "change_in_the_resistance_on_every_other_k_point_percent": 1.5}, "LAK": {"specific_resistance_fOhm_m2": 2.01, "conductance_per_fOhm_m2": 0.3173, "perfect_crystal's_ballistic_conductance_per_fOhm_m2": 0.876, "percent_of_channels_reflected": 63.8, "change_in_the_resistance_on_every_other_k_point_percent": 0.9}}, "range_across_methods_as_percent_of_their_mean": 11.5, "what_it_adds_to_a_via_of_10_by_10_nm_in_r²SCAN_ohm": 19.4}, "adhesion": {"TiN | upper CuAl2": {"work_of_adhesion_J_m2": {"r²SCAN": 1.6, "PBEsol": 1.78, "RPBE": 1.16}, "work_functions_of_the_parted_faces_in_r²SCAN_eV": {"lower half": 3.28, "upper half": 4.38}}}, "with_copper_for_comparison": {"Cu(111) | 1 atomic plane of TiN(001) | Cu(111)": {"specific_resistance_fOhm_m2": {"r²SCAN": 0.858, "PBEsol": 0.84, "LAK": 0.889}, "least_work_of_adhesion_J_m2": {"r²SCAN": 1.67, "PBEsol": 1.84, "RPBE": 1.1}}}, "bonds_and_charges_in_r²SCAN": {"lower CuAl2 | TiN": {"spacing_of_the_two_first_layers_A": 2.07, "their_ranges_of_heights_A": [0.61, 0.87], "pairs_of_the_two_materials": {"Al-N": {"shortest_A": 1.91, "within_2.3_A": {"per_nm2": 6.8, "mean_A": 2.0}}, "Al-Ti": {"shortest_A": 2.73, "within_3.19_A": {"per_nm2": 22.2, "mean_A": 2.96}}, "Cu-N": {"shortest_A": 2.03, "within_2.44_A": {"per_nm2": 1.9, "mean_A": 2.09}}, "Cu-Ti": {"shortest_A": 2.64, "within_3.32_A": {"per_nm2": 15.4, "mean_A": 2.88}}}, "atoms_at_the_interface": {"lower CuAl2": {"Al": {"atoms": 7}, "Cu": {"atoms": 2}}, "TiN": {"Ti": {"atoms": 12}, "N": {"atoms": 12}}}}, "TiN | upper CuAl2": {"spacing_of_the_two_first_layers_A": 2.07, "their_ranges_of_heights_A": [0.87, 0.61], "pairs_of_the_two_materials": {"N-Al": {"shortest_A": 1.91, "within_2.3_A": {"per_nm2": 6.8, "mean_A": 2.0}}, "N-Cu": {"shortest_A": 2.03, "within_2.44_A": {"per_nm2": 1.9, "mean_A": 2.09}}, "Ti-Al": {"shortest_A": 2.73, "within_3.19_A": {"per_nm2": 22.2, "mean_A": 2.96}}, "Ti-Cu": {"shortest_A": 2.64, "within_3.32_A": {"per_nm2": 15.4, "mean_A": 2.88}}}, "atoms_at_the_interface": {"TiN": {"Ti": {"atoms": 12}, "N": {"atoms": 12}}, "upper CuAl2": {"Al": {"atoms": 7}, "Cu": {"atoms": 2}}}}, "the leads' deeper relaxed planes": {"lower CuAl2": {"Al": {"atoms": 20}, "Cu": {"atoms": 10}}, "upper CuAl2": {"Al": {"atoms": 20}, "Cu": {"atoms": 10}}}}, "notes": ["The given form has 3 atoms added to each lead's perfect face. That takes diffusion, so a real interface needn't reach it. ", "The lower CuAl2 is Al-terminated as cut and when bare, but here its first layer is 7 Al + 2 Cu.", "The upper CuAl2 is Al-terminated as cut and when bare, but here its first layer is 7 Al + 2 Cu.", "In r²SCAN, PBEsol and LAK: a crystal's potential in the slab strays from its bulk's by over 0.15 eV somewhere, so the slab may be too short.", "r²SCAN found moments of up to 0.4 μB in the lower half, counting the slab's far faces. The other methods' single points lost them, so those moments may be an artefact of r²SCAN.", "The first layer of a lead with added atoms, whose spacing is given, ends at the widest gap in height that begins within 1 Å of its outermost atom."], "structure": {"about": "The relaxed slab. Its first 35 atoms and its next 35 are perfect crystal, which the lower and the upper lead continue.", "cell_A": [[8.3926, 0.0, 0.0], [-4.0501, 12.3561, 0.0], [0.0, 0.0, 38.0]], "atoms_A": [["Al", 2.714, 7.589, 10.711], ["Al", 6.822, 0.176, 10.711], ["Al", -1.512, 5.118, 10.711], ["Al", -1.453, 10.061, 10.711], ["Al", 2.655, 2.647, 10.711], ["Al", -0.041, 7.644, 9.357], ["Al", 4.067, 0.23, 9.357], ["Al", 4.126, 5.173, 9.357], ["Al", 4.184, 10.115, 9.357], ["Al", -0.1, 2.702, 9.357], ["Al", 1.302, 10.006, 9.357], ["Al", 5.41, 2.593, 9.357], ["Al", 5.469, 7.535, 9.357], ["Al", 1.185, 0.121, 9.357], ["Al", 1.243, 5.064, 9.357], ["Al", -1.453, 10.061, 8.004], ["Al", 2.655, 2.647, 8.004], ["Al", 2.714, 7.589, 8.004], ["Al", 6.822, 0.176, 8.004], ["Al", -1.512, 5.118, 8.004], ["Cu", -1.483, 7.589, 7.256], ["Cu", 2.626, 0.176, 7.256], ["Cu", 2.684, 5.118, 7.256], ["Cu", 2.743, 10.061, 7.256], ["Cu", 6.852, 2.647, 7.256], ["Cu", 0.601, 6.354, 7.248], ["Cu", 0.659, 11.296, 7.248], ["Cu", 4.768, 3.883, 7.248], ["Cu", 4.826, 8.825, 7.248], ["Cu", 0.542, 1.411, 7.248], ["Al", 0.63, 8.825, 6.5], ["Al", 4.739, 1.411, 6.5], ["Al", 4.797, 6.354, 6.5], ["Al", -3.537, 11.296, 6.5], ["Al", 0.572, 3.883, 6.5], ["Al", 4.778, 2.993, 26.747], ["Al", 4.836, 7.935, 26.747], ["Al", 0.552, 0.522, 26.747], ["Al", 0.611, 5.464, 26.747], ["Al", 0.669, 10.407, 26.747], ["Al", -0.86, 2.939, 28.1], ["Al", -0.801, 7.881, 28.1], ["Al", 3.307, 0.467, 28.1], ["Al", 3.366, 5.41, 28.1], ["Al", 3.424, 10.352, 28.1], ["Al", 6.19, 0.576, 28.1], ["Al", 6.248, 5.519, 28.1], ["Al", -2.086, 10.461, 28.1], ["Al", 2.023, 3.047, 28.1], ["Al", 2.081, 7.99, 28.1], ["Al", 0.552, 0.522, 29.454], ["Al", 0.611, 5.464, 29.454], ["Al", 0.669, 10.407, 29.454], ["Al", 4.778, 2.993, 29.454], ["Al", 4.836, 7.935, 29.454], ["Cu", 4.865, 10.407, 30.202], ["Cu", 0.581, 2.993, 30.202], ["Cu", 0.64, 7.935, 30.202], ["Cu", 4.748, 0.522, 30.202], ["Cu", 4.807, 5.464, 30.202], ["Cu", 2.782, 11.642, 30.21], ["Cu", 6.891, 4.229, 30.21], ["Cu", -1.444, 9.171, 30.21], ["Cu", 2.665, 1.757, 30.21], ["Cu", 2.723, 6.7, 30.21], ["Al", 6.861, 1.757, 30.958], ["Al", -1.473, 6.7, 30.958], ["Al", -1.414, 11.642, 30.958], ["Al", 2.694, 4.229, 30.958], ["Al", 2.753, 9.171, 30.958], ["Ti", 2.888, 10.134, 18.476], ["Ti", 4.888, 7.996, 18.815], ["Ti", -1.513, 5.845, 19.005], ["Ti", 0.521, 3.783, 19.028], ["Ti", 2.658, 1.764, 19.043], ["Ti", 0.769, 12.168, 18.771], ["Ti", 0.495, 7.862, 18.982], ["Ti", 2.615, 5.828, 18.687], ["Ti", 4.775, 3.876, 18.415], ["Ti", 6.913, 1.858, 18.43], ["Ti", -3.497, 12.152, 18.453], ["Ti", -1.504, 10.0, 18.643], ["N", 2.674, 7.93, 18.622], ["N", 4.749, 5.88, 18.905], ["N", 6.981, 3.944, 18.312], ["N", 0.452, 1.697, 19.146], ["N", -1.365, 12.116, 18.553], ["N", 0.71, 10.066, 18.836], ["N", 0.576, 5.833, 19.162], ["N", 2.539, 3.743, 18.506], ["N", 4.894, 1.897, 18.952], ["N", 2.807, 12.163, 18.296], ["N", 4.863, 10.084, 18.777], ["N", -1.48, 7.912, 18.681], ["Al", 0.623, 5.58, 21.107], ["Al", 0.496, 0.847, 20.988], ["Al", 4.78, 5.542, 20.883], ["Al", 4.87, 2.637, 20.886], ["Al", 0.755, 10.266, 20.823], ["Cu", 0.72, 7.985, 21.807], ["Cu", 0.642, 3.182, 21.799], ["Cu", 4.79, 7.976, 21.784], ["Cu", 2.775, 4.004, 20.622], ["Cu", 4.736, 0.301, 21.721], ["Cu", 2.773, 6.36, 21.924], ["Cu", 2.701, 1.736, 21.792], ["Cu", -1.442, 9.383, 21.665], ["Cu", 6.818, 4.285, 21.573], ["Cu", 2.888, 11.632, 21.624], ["Al", 2.742, 4.1, 22.981], ["Al", -1.401, 11.684, 22.905], ["Al", -1.491, 6.783, 22.338], ["Al", 6.86, 1.782, 22.411], ["Al", 2.801, 9.379, 22.835], ["Al", -0.121, 4.299, 23.874], ["Al", 4.209, 11.722, 23.854], ["Al", 4.192, 6.698, 23.907], ["Al", 4.159, 1.756, 23.852], ["Al", 0.016, 9.243, 23.865], ["Al", 1.272, 6.635, 23.917], ["Al", 1.21, 1.74, 23.859], ["Al", -2.813, 9.265, 23.812], ["Al", 5.515, 4.182, 23.813], ["Al", 1.388, 11.604, 23.888], ["Al", -1.437, 6.652, 25.101], ["Al", 6.857, 1.767, 25.098], ["Al", 2.722, 9.189, 25.425], ["Al", 2.684, 4.237, 25.541], ["Al", -1.397, 11.636, 25.495], ["Cu", -1.462, 9.115, 25.952], ["Cu", 6.895, 4.204, 25.975], ["Cu", 2.791, 11.687, 25.987], ["Cu", 2.737, 6.726, 26.001], ["Cu", 2.668, 1.758, 25.998], ["Cu", 0.617, 7.921, 26.017], ["Cu", 0.556, 2.953, 26.008], ["Cu", 4.861, 10.4, 25.986], ["Cu", 4.846, 5.479, 25.975], ["Cu", 4.772, 0.557, 26.007], ["Al", 4.816, 10.305, 20.784], ["Cu", -1.447, 11.818, 20.563], ["Al", 2.757, 8.266, 20.501], ["Al", 6.811, 0.06, 16.351], ["Al", -1.455, 4.793, 16.47], ["Al", 2.654, 0.099, 16.575], ["Al", 2.563, 3.003, 16.572], ["Al", 2.629, 7.73, 16.635], ["Cu", 2.664, 10.012, 15.651], ["Cu", 6.791, 2.458, 15.659], ["Cu", -1.406, 10.02, 15.674], ["Cu", 4.659, 1.636, 16.835], ["Cu", 2.697, 5.339, 15.737], ["Cu", 0.61, 11.636, 15.534], ["Cu", 4.732, 3.904, 15.666], ["Cu", 4.825, 8.613, 15.793], ["Cu", 0.615, 1.355, 15.885], ["Cu", 0.495, 6.365, 15.834], ["Al", 4.692, 1.54, 14.477], ["Al", 4.784, 6.312, 14.553], ["Al", -3.518, 11.213, 15.12], ["Al", 0.574, 3.858, 15.047], ["Al", 0.582, 8.617, 14.622], ["Al", 7.554, 1.341, 13.584], ["Al", -0.826, 6.274, 13.604], ["Al", -0.809, 11.298, 13.551], ["Al", 3.275, 3.884, 13.606], ["Al", 3.367, 8.753, 13.593], ["Al", 2.111, 11.361, 13.541], ["Al", 6.223, 3.9, 13.599], ["Al", -2.197, 8.731, 13.646], ["Al", 1.918, 1.458, 13.645], ["Al", 1.995, 6.392, 13.57], ["Al", -3.573, 11.345, 12.357], ["Al", 0.576, 3.873, 12.36], ["Al", 0.661, 8.808, 12.033], ["Al", 4.749, 1.403, 11.916], ["Al", 4.78, 6.361, 11.963], ["Cu", 4.845, 8.881, 11.506], ["Cu", 0.538, 1.436, 11.483], ["Cu", 0.592, 6.309, 11.471], ["Cu", 0.646, 11.27, 11.457], ["Cu", 4.765, 3.882, 11.46], ["Cu", 2.766, 10.076, 11.441], ["Cu", 6.877, 2.687, 11.45], ["Cu", -1.478, 7.596, 11.472], ["Cu", 2.587, 0.161, 11.483], ["Cu", 2.661, 5.084, 11.451], ["Al", -1.433, 7.691, 16.674], ["Cu", 4.83, 6.178, 16.895], ["Al", 0.626, 9.73, 16.957]]}, "run_times": ["r²SCAN relaxation of a bulk crystal, in our DFT code, 2 runs (6 atoms): 15 to 16 s each on 16 vCPUs (AMD EPYC).", "r²SCAN relaxation of a bulk crystal, in our DFT code (2 atoms): 6 s on 8 vCPUs (AMD EPYC).", "r²SCAN relaxation of the bulk crystals on their common plane lattice, in our DFT code (2 atoms): 106 s on 16 vCPUs (AMD EPYC).", "search for the stack's forms with the learned potentials PET-MAD-XS and PET-MAD, 4 runs (184 to 214 atoms): 1,156 to 1,895 s each on 16 vCPUs (AMD EPYC, Intel Xeon).", "r²SCAN relaxation of the stack, in our DFT code, 7 runs (181 to 190 atoms): 189 to 777 s each on 32 vCPUs (AMD EPYC, Intel Xeon).", "r²SCAN single point of a strained bulk crystal, in our DFT code, 2 runs (6 atoms): 98 to 104 s each on 16 vCPUs (AMD EPYC).", "search at one count of a lead's atoms with the learned potentials PET-MAD-XS and PET-MAD, 8 runs (190 to 214 atoms): 733 to 1,987 s each on 16 vCPUs (AMD EPYC, Intel Xeon).", "r²SCAN relaxation of the stack, in our DFT code, 26 runs (190 to 214 atoms): 17 to 57 s each on one H100.", "r²SCAN single point, in our DFT code, 2 runs (184 to 190 atoms): 79 s each on one H100.", "r²SCAN relaxation of one of the parted halves, in our DFT code, 2 runs (80 to 107 atoms): 16 to 17 s each on one H100.", "r²SCAN single point, in our DFT code, 2 runs (80 to 107 atoms): 1,082 to 6,017 s each on 16 vCPUs (Intel Xeon).", "PBEsol relaxation of a bulk crystal, in our DFT code, 2 runs (6 atoms): 12 to 13 s each on 16 vCPUs (AMD EPYC).", "PBEsol single point, in our DFT code, 3 runs (107 to 190 atoms): 23 to 45 s each on one H100.", "RPBE relaxation of a bulk crystal, in our DFT code, 2 runs (6 atoms): 21 s each on 16 vCPUs (AMD EPYC).", "RPBE single point, in our DFT code, 3 runs (107 to 190 atoms): 25 to 38 s each on one H100.", "PBEsol single point, in our DFT code (80 atoms): 287 s on 16 vCPUs (AMD EPYC).", "RPBE single point, in our DFT code (80 atoms): 325 s on 16 vCPUs (Intel Xeon).", "PBEsol single point of a strained bulk crystal, in our DFT code, 2 runs (6 atoms): 55 to 62 s each on 16 vCPUs (AMD EPYC).", "RPBE single point of a strained bulk crystal, in our DFT code, 2 runs (6 atoms): 57 to 67 s each on 16 vCPUs (AMD EPYC).", "r²SCAN transmission in our DFT code, 2 runs (334 to 340 atoms): 154 to 156 s each on one H100.", "PBEsol transmission in our DFT code, 2 runs (334 to 340 atoms): 128 to 134 s each on one H100.", "LAK transmission in our DFT code, 2 runs (334 to 340 atoms): 203 to 205 s each on one H100.", "r²SCAN single point, in our DFT code (184 atoms): 1,089 s on 32 vCPUs (AMD EPYC).", "r²SCAN single point, in our DFT code, in which at least one calculation stopped for want of memory: 1,500 s on 32 vCPUs (Intel Xeon)."]}